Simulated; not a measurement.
{"material": "amorphous SiO₂/largely crystalline HfO₂ with an oxide layer of 75% Al and 25% Gd", "family": "dipole layers between amorphous silica and largely crystalline hafnia", "design": {"dopant": "Al", "codopant": "Gd", "share": 25}, "added_cations_1e14_per_cm2": {"Al": 5.44, "Gd": 1.81}, "method": "Learned potentials made this structure. NEP89 quenched the two films, and PET-MAD relaxed them, and then, with every mass set to 25 u, melted the middle of the stack at 5000 K, held it at 3200 K for 4.5 ps, cooled it to 1400 K in 9 ps and then to 100 K, and relaxed it. r²SCAN in VASP at 420 eV (PAW, Γ point, dipole correction) then relaxed it for up to 12 steps, towards 0.12 eV/Å. Atoms tagged 0 stayed where the potentials put them, and those tagged 2 moved as one body. A threshold shift is the vacuum step of a blank, which is the same stack with a layer of HfO₂, less this stack's. The learned potential is poor for open 4f shells, so it melted Y in place of Gd, and only the DFT relaxation tells the two apart. There Gd is trivalent, with its 4f electrons held in the core, so their levels are left out of the gap. Our DFT code has no PAW file of Eu, Gd or Yb with 4f in the core, so VASP calculated these cells. The undoped ones are our DFT code's.", "check_against_measurements": "This method missed its check: for six elements, differences between mean shifts were 0.32 V off, where 0.25 was allowed and predicting no change gives 0.44. That supports a large change's direction, and not its size. The other quantities are unchecked. Measured with Al alone, in other stacks: +40 mV for each 10¹⁴/cm² (Suarez-Segovia et al., IEEE Electron Device Letters), and +0.12 V for 0.56 nm of its oxide (Zheng et al., IEEE Transactions on Electron Devices, 2022). Measured with Gd alone, in other stacks: about −0.35 V from a cap of unknown dose, though +0.11 V without the gate's silicon overlayer (Caraveo-Frescas et al., Applied Physics Letters, 2012).", "limits": "There is no silicon channel, gate metal or fixed charge, and the layer was put at the interface by hand. The potentials have no explicit long-range electrostatics. PET-MAD's energies favour large dipoles more than r²SCAN's do, so it probably exaggerates differences between layers. The slab's free faces can set its gap. The melt's height is fixed by an assumed volume for each oxide, which the added thickness mostly repeats.", "note": "This is one small glass. Its step scatters from glass to glass by 0.6 to 1.2 V, depending on the layer, so only the mean of many is a prediction. A state's shares are of its weight inside VASP's PAW spheres, and another division would give other shares.", "zero_of_the_shifts": "The blank only adds HfO₂ to HfO₂, which should shift nothing, yet its vacuum step lies 0.26 ± 0.05 V from that of the stack with no layer, for an unknown cause. So the zero of these shifts is unsure by about that much, and those from the blank were mostly more negative than the measured ones. This layer's mean shift is negative from the blank and positive from the stack with no layer, so the calculation doesn't show which way it moves a threshold.", "threshold_shift_of_all_cells_V": {"mean": -0.094, "standard_error": 0.076, "cells": 127, "mean_from_the_stack_with_no_layer": 0.171}, "r2SCAN": {"vacuum_step_hafnia_less_silica_eV": -2.275, "slab_gap_eV": 3.873, "highest_filled_state_shares": {"Si": 0.0, "O": 0.92, "Hf": 0.08, "Al": 0.0, "Gd": 0.0}, "lowest_empty_state_shares": {"Si": 0.0, "O": 0.14, "Hf": 0.86, "Al": 0.0, "Gd": 0.0}, "threshold_shift_V": 0.802, "largest_force_left_eV_per_angstrom": 0.108, "dopants": {"Al": {"effective_coordination_number": 4.12, "oxygen_bond_angstrom": 1.789, "share_of_its_oxygens_on_Si": 0.23, "share_of_its_oxygens_on_Hf": 0.73}, "Gd": {"effective_coordination_number": 4.3, "oxygen_bond_angstrom": 2.238, "share_of_its_oxygens_on_Si": 0.22, "share_of_its_oxygens_on_Hf": 0.67}}, "Si_O_Si_bridges": 43, "oxygens_on_one_Si": 10, "O_O_bonds": 0}, "structure_from_the_learned_potentials": {"cell_angstrom": [10.5, 10.5, 29.0], "elements": "Si Si O O O O O Si O O Si O O O Si O O O Si O O Si Si O O O O Si O O O O Si O Si O Si O Si O O O O O Si O Si Si Si O O Si Si O O O O O O Si O O O O O Si O Si Si O Si O O O O Hf O Hf Hf Hf O O O O O O Hf Hf Hf O O O Hf Hf Hf O O O O O Hf O O O O Hf Hf O O Hf O Hf O O O Hf Hf O O O Hf Hf O O Hf O Hf Hf O Hf O Hf O O O O O O O O O O O O Al O Al O Al O Al O Gd Gd O O O O O Al O O Al O", "tags": "00011101010000001100100100011011000111101101111110000000010110110001011022212212211211211212211211212222111122221212121212111122212211111111222211111111111111111111", "positions_angstrom": [[7.484, 8.54, 6.38], [7.099, 0.85, 6.369], [1.597, 6.34, 6.038], [7.485, 9.198, 13.471], [5.16, 4.225, 12.461], [8.393, 8.325, 10.907], [4.735, 9.194, 9.047], [1.836, 8.832, 11.772], [6.748, 2.186, 5.502], [9.43, 0.014, 12.056], [2.865, 2.581, 6.505], [6.34, 3.605, 7.613], [8.898, 7.745, 6.427], [1.711, 3.65, 6.069], [1.023, 4.974, 6.68], [5.766, 0.5, 7.269], [5.068, 5.595, 14.759], [6.762, 6.155, 12.064], [5.43, 6.338, 6.144], [4.28, 2.982, 5.865], [4.664, 2.767, 10.231], [6.027, 9.98, 8.519], [9.657, 0.68, 8.199], [7.637, 3.567, 12.081], [5.428, 6.012, 7.759], [2.886, 7.628, 7.995], [1.308, 4.886, 8.282], [5.222, 4.121, 14.096], [1.137, 6.214, 10.674], [9.919, 5.189, 6.488], [6.254, 0.484, 9.81], [6.614, 5.736, 17.391], [6.574, 5.019, 8.396], [10.076, 2.051, 8.993], [5.82, 3.424, 6.072], [10.244, 2.709, 11.712], [5.021, 1.182, 10.668], [1.073, 4.74, 12.868], [0.913, 6.24, 12.278], [6.456, 7.503, 5.714], [3.461, 0.8, 10.205], [9.969, 4.492, 9.883], [7.07, 8.876, 7.928], [1.9, 7.448, 12.707], [6.471, 4.633, 11.584], [6.465, 4.751, 9.974], [7.882, 2.928, 13.574], [0.33, 3.317, 13.094], [9.503, 9.501, 10.822], [3.097, 2.569, 8.105], [2.08, 8.963, 5.909], [1.762, 10.338, 6.739], [2.645, 7.499, 6.39], [8.332, 1.097, 7.389], [2.472, 10.2, 8.183], [7.482, 9.965, 5.569], [10.321, 6.966, 8.439], [2.823, 8.679, 10.493], [4.007, 6.961, 5.701], [0.42, 5.713, 9.347], [1.316, 2.363, 13.888], [2.395, 1.121, 5.984], [9.382, 10.098, 9.33], [1.779, 2.954, 10.26], [0.201, 0.15, 7.069], [9.241, 6.435, 7.317], [7.943, 5.784, 8.009], [0.139, 3.015, 10.162], [3.154, 8.936, 8.917], [0.426, 8.786, 10.994], [3.158, 2.333, 9.681], [5.884, 4.93, 5.416], [5.546, 4.183, 21.567], [5.549, 7.683, 21.561], [8.074, 0.69, 21.761], [8.464, 7.532, 19.08], [8.071, 7.688, 21.758], [4.29, 0.683, 23.145], [6.286, 10.003, 17.168], [9.54, 4.186, 23.156], [2.82, 7.68, 21.752], [6.873, 3.407, 19.319], [0.191, 3.717, 17.467], [0.299, 0.696, 21.563], [1.65, 5.208, 19.484], [0.083, 0.745, 17.502], [4.291, 4.181, 23.15], [8.027, 7.471, 12.606], [6.357, 6.675, 15.732], [5.58, 2.435, 23.524], [4.58, 5.368, 19.286], [0.295, 4.183, 21.573], [9.54, 7.686, 23.145], [3.836, 1.834, 16.222], [10.001, 2.331, 16.255], [3.14, 2.429, 23.579], [9.183, 9.382, 19.54], [9.227, 2.161, 19.522], [0.331, 9.438, 23.508], [6.77, 3.651, 14.497], [1.708, 9.434, 22.04], [0.298, 7.682, 21.563], [2.824, 0.686, 21.754], [3.141, 9.431, 23.566], [9.627, 5.873, 19.18], [10.375, 0.45, 19.533], [3.221, 3.773, 19.314], [9.811, 8.663, 14.587], [8.39, 5.941, 23.578], [9.543, 0.687, 23.148], [5.55, 0.693, 21.565], [1.704, 2.433, 22.053], [9.287, 7.688, 17.286], [5.579, 9.434, 23.512], [6.559, 8.35, 18.533], [6.956, 5.936, 22.05], [9.994, 9.457, 16.443], [8.071, 4.186, 21.77], [1.425, 2.546, 19.912], [3.141, 5.936, 23.576], [2.776, 9.406, 18.31], [6.958, 9.438, 22.048], [6.574, 0.74, 18.867], [10.258, 0.539, 14.856], [5.018, 7.476, 19.504], [4.211, 2.234, 19.938], [4.288, 7.681, 23.14], [1.703, 5.93, 22.052], [8.392, 9.437, 23.576], [10.437, 3.974, 19.453], [0.33, 5.938, 23.524], [6.956, 2.437, 22.055], [3.419, 7.562, 18.28], [0.445, 6.051, 15.648], [4.22, 3.024, 14.673], [8.026, 6.62, 14.658], [6.925, 6.254, 19.95], [4.126, 0.354, 17.852], [4.394, 9.425, 19.847], [2.55, 0.578, 15.475], [8.392, 2.436, 23.584], [5.579, 5.935, 23.517], [0.332, 2.433, 23.527], [2.82, 4.182, 21.767], [1.479, 0.628, 14.096], [5.709, 8.576, 15.798], [9.792, 6.874, 14.736], [9.444, 3.338, 14.115], [8.945, 10.334, 13.706], [8.102, 10.083, 16.558], [4.924, 0.68, 19.69], [3.238, 3.259, 17.451], [0.858, 6.482, 17.614], [5.869, 0.012, 13.935], [5.631, 0.928, 15.865], [9.904, 6.613, 12.872], [1.243, 8.697, 17.194], [8.247, 2.354, 16.921], [5.244, 0.919, 12.208], [7.684, 2.126, 18.568], [1.968, 10.068, 12.801], [7.796, 1.312, 13.794], [6.279, 4.935, 18.915], [1.566, 9.78, 19.833]]}, "structure_after_r2SCAN": {"cell_angstrom": [10.5, 10.5, 29.0], "elements": "Si Si O O O O O Si O O Si O O O Si O O O Si O O Si Si O O O O Si O O O O Si O Si O Si O Si O O O O O Si O Si Si Si O O Si Si O O O O O O Si O O O O O Si O Si Si O Si O O O O Hf O Hf Hf Hf O O O O O O Hf Hf Hf O O O Hf Hf Hf O O O O O Hf O O O O Hf Hf O O Hf O Hf O O O Hf Hf O O O Hf Hf O O Hf O Hf Hf O Hf O Hf O O O O O O O O O O O O Al O Al O Al O Al O Gd Gd O O O O O Al O O Al O", "tags": "00011101010000001100100100011011000111101101111110000000010110110001011022212212211211211212211211212222111122221212121212111122212211111111222211111111111111111111", "positions_angstrom": [[7.484, 8.54, 6.38], [7.099, 0.85, 6.369], [1.597, 6.34, 6.038], [7.428, 9.174, 13.406], [5.103, 4.229, 12.424], [8.412, 8.265, 10.856], [4.735, 9.194, 9.047], [1.832, 8.846, 11.759], [6.748, 2.186, 5.502], [9.384, -0.025, 12.028], [2.865, 2.581, 6.505], [6.34, 3.605, 7.613], [8.898, 7.745, 6.427], [1.711, 3.65, 6.069], [1.023, 4.974, 6.68], [5.766, 0.5, 7.269], [5.031, 5.613, 14.711], [6.745, 6.124, 12.08], [5.43, 6.338, 6.144], [4.28, 2.982, 5.865], [4.674, 2.813, 10.18], [6.027, 9.98, 8.519], [9.657, 0.68, 8.199], [7.582, 3.522, 12.039], [5.428, 6.012, 7.759], [2.886, 7.628, 7.995], [1.308, 4.886, 8.282], [5.173, 4.132, 14.054], [1.14, 6.221, 10.674], [9.919, 5.189, 6.488], [6.255, 0.496, 9.802], [6.594, 5.84, 17.32], [6.574, 5.019, 8.396], [10.076, 2.051, 8.993], [5.82, 3.424, 6.072], [10.237, 2.696, 11.703], [5.041, 1.241, 10.64], [1.025, 4.758, 12.859], [0.897, 6.263, 12.273], [6.456, 7.503, 5.714], [3.473, 0.831, 10.221], [9.969, 4.498, 9.888], [7.07, 8.876, 7.928], [1.893, 7.467, 12.705], [6.431, 4.618, 11.564], [6.46, 4.767, 9.966], [7.827, 2.9, 13.535], [0.289, 3.338, 13.079], [9.494, 9.47, 10.788], [3.097, 2.569, 8.105], [2.08, 8.963, 5.909], [1.762, 10.338, 6.739], [2.645, 7.499, 6.39], [8.332, 1.097, 7.389], [2.472, 10.2, 8.183], [7.482, 9.965, 5.569], [10.321, 6.966, 8.439], [2.843, 8.687, 10.502], [4.007, 6.961, 5.701], [0.423, 5.717, 9.346], [1.259, 2.394, 13.916], [2.395, 1.121, 5.984], [9.37, 10.089, 9.313], [1.776, 2.972, 10.259], [0.201, 0.15, 7.069], [9.241, 6.435, 7.317], [7.943, 5.784, 8.009], [0.137, 3.018, 10.154], [3.154, 8.936, 8.917], [0.44, 8.8, 10.955], [3.158, 2.358, 9.678], [5.884, 4.93, 5.416], [5.485, 4.214, 21.436], [5.487, 7.714, 21.43], [8.012, 0.72, 21.631], [8.439, 7.557, 18.952], [8.01, 7.718, 21.628], [4.228, 0.714, 23.014], [6.265, 10.042, 17.111], [9.478, 4.216, 23.026], [2.758, 7.711, 21.621], [6.816, 3.446, 19.182], [0.161, 3.775, 17.37], [0.238, 0.727, 21.432], [1.611, 5.241, 19.424], [0.051, 0.806, 17.406], [4.23, 4.212, 23.019], [7.998, 7.459, 12.556], [6.317, 6.717, 15.642], [5.518, 2.466, 23.394], [4.542, 5.412, 19.174], [0.234, 4.214, 21.443], [9.478, 7.717, 23.015], [3.796, 1.861, 16.176], [9.984, 2.384, 16.166], [3.079, 2.46, 23.448], [9.19, 9.421, 19.353], [9.18, 2.205, 19.428], [0.27, 9.468, 23.377], [6.714, 3.642, 14.448], [1.647, 9.464, 21.91], [0.236, 7.713, 21.432], [2.762, 0.717, 21.623], [3.08, 9.462, 23.435], [9.579, 5.898, 19.096], [10.351, 0.512, 19.416], [3.189, 3.819, 19.249], [9.749, 8.711, 14.547], [8.329, 5.972, 23.447], [9.482, 0.718, 23.017], [5.489, 0.724, 21.434], [1.643, 2.464, 21.922], [9.277, 7.7, 17.174], [5.518, 9.465, 23.381], [6.552, 8.422, 18.49], [6.894, 5.966, 21.919], [9.955, 9.511, 16.394], [8.01, 4.217, 21.64], [1.373, 2.577, 19.802], [3.08, 5.967, 23.445], [2.742, 9.453, 18.212], [6.897, 9.468, 21.918], [6.531, 0.79, 18.779], [10.22, 0.561, 14.813], [4.982, 7.517, 19.383], [4.16, 2.284, 19.882], [4.227, 7.711, 23.009], [1.642, 5.961, 21.922], [8.331, 9.467, 23.446], [10.395, 4.023, 19.337], [0.269, 5.969, 23.393], [6.894, 2.468, 21.924], [3.37, 7.604, 18.184], [0.466, 6.101, 15.527], [4.157, 3.056, 14.647], [8.003, 6.646, 14.618], [6.888, 6.286, 19.844], [4.065, 0.441, 17.809], [4.356, 9.456, 19.728], [2.522, 0.594, 15.443], [8.331, 2.466, 23.453], [5.518, 5.965, 23.386], [0.27, 2.464, 23.396], [2.759, 4.213, 21.637], [1.438, 0.648, 14.072], [5.661, 8.598, 15.781], [9.758, 6.927, 14.698], [9.386, 3.348, 14.075], [8.9, 10.303, 13.678], [8.057, 10.105, 16.472], [4.858, 0.733, 19.582], [3.224, 3.298, 17.399], [0.901, 6.53, 17.509], [5.783, -0.019, 13.88], [5.582, 0.95, 15.823], [9.886, 6.661, 12.838], [1.213, 8.77, 17.101], [8.233, 2.38, 16.822], [5.276, 1.059, 12.191], [7.65, 2.164, 18.46], [1.95, 10.089, 12.787], [7.766, 1.289, 13.769], [6.238, 4.982, 18.808], [1.524, 9.819, 19.722]]}, "run_times": ["melt and quench of 2 cells with the learned potential PET-MAD, 64 runs (164 atoms): 2,095 to 5,584 s each on 4 vCPUs (AMD EPYC, Intel Xeon).", "r²SCAN relaxation in VASP, 128 runs (164 atoms): 663 to 18,390 s each on 16 vCPUs (AMD EPYC, Intel Xeon).", "HSE06 single point in VASP, 4 runs (164 atoms): 1,049 to 1,639 s each on 16 vCPUs (AMD EPYC, Intel Xeon)."]}